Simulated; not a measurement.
{"formula": "YMg9Ag3", "space_group": "C2/m", "property": "optical response and colour of a metal", "method": {"name": "r²SCAN", "program": "dft", "known_error": "In our tests on 21 metals, its reflectance near 633 nm missed the measured one by 4 percentage points in the median, but by 19 to 28 in copper, TiN and AuAl₂, and in an earlier test by 38 in VN."}, "notes": ["The spectrum is that of independent particles, without local fields or spin–orbit coupling. The free electrons' damping isn't calculated, but taken as 0.1 eV. The transitions between bands are smeared by 0.1 eV, and their lifetimes, which would smooth peaks and dips, are left out.", "A reflectance is a flat surface's at normal incidence, and the colour is that of its mirror reflection in daylight. They and ε are means over polarisations. The film is free-standing and has that mean ε, and the sunlight is AM1.5G. The sphere is far smaller than the wavelength, and a value for a range is a mean over photon energy. The dip is the lowest clear local minimum from 390 to 750 nm, and its place is only rough.", "r²SCAN puts the filled d bands of Ag too high, so any transitions from them begin too low, in a true metal by some tenths of an eV.", "The lowest plasmon is taken as the first energy at which ε₁ rises through zero with an ε₂ under 2, or under 5 if that zero is sharp. The strongest peak of energy loss can lie far higher. Over 8 eV ε₁ often grazes zero, so the plasmon can be many eV wide, and another zero could have counted. Its energy hasn't been tested against measurement."], "values": {"unscreened_plasma_energy_of_free_electrons_eV": 4.83, "least_unscreened_plasma_energy_over_polarisations_eV": 4.66, "polarisation_of_plasmon_and_onset": "none, as they are those of the mean ε", "lowest_plasmon_eV": 10.48, "interband_onset_eV": null, "reflectance_percent": {"450 nm": 67, "550 nm": 66, "633 nm": 66, "650 nm": 66}, "permittivity_at_633_nm": {"ε1": -10, "ε2": 17}, "dip_in_reflectance": {"wavelength_nm": 610, "reflectance_percent": 65}, "interband_ε2": {"0.5 eV": 119, "0.75 eV": 59, "1 eV": 35, "1.25 eV": 21, "1.5 eV": 16, "2 eV": 17, "3 eV": 9.6, "5 eV": 2.3}, "plasmonic_quality_−ε1/ε2_at_633_nm": 0.61, "colour_CIELAB": {"L*": 85, "a*": -1, "b*": -1, "C*": 1}, "sunlight_absorbed_by_an_opaque_piece_percent": 26, "daylight_through_a_10_nm_film_percent": 24, "width_of_hyperbolic_range_eV": 0.0, "absorption_of_a_small_sphere_in_water_um2_per_um3": {"400 to 700 nm": 16, "700 to 1350 nm": 4.0}, "mean_interband_ε2_from_800_to_2500_nm": 43}, "structure": {"cell": {"a": 5.628, "b": 14.052, "c": 7.468, "beta": 110.91}, "sites": [["Y", "2a", 0, 0, 0], ["Mg", "2c", 0, 0, 0.5], ["Mg", "8j", 0.0975, 0.3919, 0.2097], ["Mg", "8j", 0.1701, 0.176, 0.3387], ["Ag", "2d", 0, 0.5, 0.5], ["Ag", "4e", 0.25, 0.25, 0]], "relaxed_in": "r²SCAN", "starting_structure": "a calculated one from the Alexandria database"}, "ground_state": {"method": "r²SCAN", "program": "dft", "energy_above_hull_meV_per_atom": 11, "magnetic_order": "none"}, "notes_on_the_results": {"notes": ["The free electrons' plasma energy is 4.83 eV (5.1 along a, 4.7 along b and 4.7 perpendicular to the ab plane). With the transitions between bands, the lowest plasmon lies at 10.48 eV, where the mean ε₁ rises through zero and ε₂, with the free electrons' part, is 0.55.", "The mean ε₂ of the transitions between bands is already over 1 at 0.3 eV, the lowest energy that is looked at, so no onset is given. A clear window, in which it stays under 1 just above the plasmon, is looked for only where the plasmon lies under 5 eV.", "At 633 nm, depending on the polarisation, the reflectance runs from 63 to 69%, a contrast of 6 points.", "The absorption of a small sphere of it in water has no strong, clear peak between 0.5 and 5 eV, but rises to 233 μm² per μm³ by 5 eV. The sphere's plasmon needs ε₁ near −3.5 and a small ε₂."]}, "run_times": {"this_property": ["r²SCAN single point with independent-particle optics (13 atoms, 240 k-points, 166 bands, k·p interpolation between the k-points): 59 s on 16 vCPUs (AMD EPYC)."]}}